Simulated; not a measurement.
{"property": "core-level binding energies and their shifts (XPS)", "surface": "AlN(0001), with three F for every four top Al atoms", "species": "PH3 (phosphine), adsorbed whole. Its P is bonded to 1 Al of the surface. Within the slab 4 Al–F bonds opened.", "structure_from": "r²SCAN+rVV10 in our DFT code relaxed it, after a search with a learned potential. It's the lowest structure found in which the adsorbate stays whole, and its reactions, which may lead lower, weren't searched for. In that functional it lies at -1.84 eV from the clean slab and the free adsorbate.", "series": ["Core levels after adsorption of the hydrides of Si, P, S and Cl on AlN(0001), with three F for every four top Al atoms, changing the element", "Core levels after adsorption of PH3 on F-ended (0001) faces of semiconductors, changing the compound", "Core levels after adsorption of PH3 on AlN(0001), changing how the surface is ended"], "slab": "The slab was cut from the bulk crystal, with 4 bilayers, and H on three in four of the back's N atoms, which fills its bands. The lowest 2 bilayers and those H are held. The top's arrangement is the lowest in DFT of several that annealing with the learned potential PET-MAD-S proposed. Here its cell has 48 N, 48 Al, 12 H, 9 F and P in all, on 1.00 nm², which makes 1.00 of the added species per nm². The slab is undoped, so the field of the crystal's spontaneous polarisation isn't screened by carriers. Its lowest empty level lies at its back, which narrows its gap and can take an adsorbate's electron. In the pattern that was calculated for this cell, two F in three lean into uneven bridges.", "definition": "A binding energy is the energy that takes one electron out of that atom's core shell, with the other electrons relaxed and the nuclei held, as in the main line of an X-ray photoelectron spectrum (XPS). It counts from the clean face's vacuum level, with the substrate's own lines held where they are on the clean face, as spectra are aligned in practice. A measured spectrum counts from the sample's Fermi level, and so lies several eV lower, so it's the distances between the lines here, the substrate's included, that compare with one. A shift is this line less the other, so that a positive one is a higher binding energy. Its initial-state part is the change in the depth of the shell's Kohn–Sham level without a hole, and its final-state part is the rest, which is negative where the hole is better screened. Satellites, multiplets and vibrations are left out.", "method": "Plane-wave PAW DFT in VASP 6.6.1, in r²SCAN, HSE06 and PBEsol, all on that one structure, with a cutoff of 450 eV, real-space projectors, Gaussian smearing of 0.05 eV, the Γ point, and the Coulomb kernel cut off across the vacuum. The PAW files are N_GW, Al_GW, H, F and P_GW. Each energy is the difference of two self-consistent total energies, with and without the hole (ΔSCF). The hole is spherical and has no spin, and the rest of the core is frozen. The runs have no spin. The electron leaves the slab. Our own classical correction turns the thin slab, with a hole in every cell, into a thick solid with one hole. It treats the hole as a charge in a layered dielectric (after Komsa and Pasquarello, Phys. Rev. Lett. 110, 095505, 2013), whose permittivity is the slab's own answer to a field in r²SCAN. With a hole the bands' fillings are held, with few or no empty bands, so VASP's warnings of too few bands and of their order are expected. The energy is minimised until a step gains under 3 meV, or for at most 16 steps (twice, if those still gain over 30), in PBEsol from the ground state's orbitals, and then in each other functional from the last one's. That aims at the state which grows out of the ground state, though where the hole pulls an empty level down, electrons can drift into it. Charges are Bader's, from critic2, and count the hole's own. They're only a rough guide to a shift, since a hole makes its atom's basin swell, and the border between two atoms of one element moves easily. So a species' gain of Bader electrons overstates what the hole draws from the slab, most of all where its atom is bonded to the surface. A bond here is a distance within about 0.4 Å of the sum of two covalent radii.", "scale": "The calculation gives only differences, so each functional is made to match one measured line of each element, which no shift depends on: P 2p3/2 at 137.04 eV in PH3 gas (our estimate from the 136.87 eV of Perry et al., 1974, on a later calibration); Al 2p3/2 at 72.7 eV from the Fermi level in aluminium (as given by Preobrajenski et al., 2021), with HSE06 made to match r²SCAN on AlCl3 gas instead; F 1s at 694.31 eV in HF gas (as given by Beach, 1985); N 1s at 405.52 eV in NH3 gas (as given by Jana and Herbert, 2023). ", "known_errors": "Our lab check was on OH, water and small molecules on oxides, half of them on TiO₂. r²SCAN missed 14 measured shifts between two lines of one element in one sample by 0.30 eV on average, or 11% of their mean size (HSE06 by 0.31 eV and PBEsol by 0.29 eV), and by 1.1 at most, and had the right sign in 14 of the 14 of 0.2 eV or more. It missed 4 distances between lines of unlike elements by 0.34 eV on average, or 0.16% (HSE06 by 0.26 eV and PBEsol by 0.53 eV), and by 0.5 at most. That met our own marks. It had no case like this one, with such a species on this sort of substrate, so these values' errors may be larger. The scale of Al is set in a metallic crystal, and carries over to other materials less well. On such scales r²SCAN's binding energies of gases were off from measurements by -0.1 to +0.1 eV for Sn, -1.2 to -0.3 eV for Ti, -1.1 to -0.3 eV for Cr, +0.3 to +0.4 eV for Fe and +0.2 to +0.9 eV for Co (at most 0.3%), and no other element was tested. A distance between such a line and another element's has that error too, and shifts between like compounds should be surer. On the molecules by which we chose the PAW files, r²SCAN's shifts differed on average from those of all-electron PySCF, whose whole core relaxes, by 0.25 eV for P (7%; 6 molecules; 0.10 eV in the final-state part alone), 0.15 eV for Al (6%; 6 molecules; 0.09 eV in the final-state part alone), 0.03 eV for F (3%; 8 molecules; 0.01 eV in the final-state part alone) and 0.04 eV for N (1%; 8 molecules; 0.02 eV in the final-state part alone). In tests on a few insulators and semiconductors, a line moved by 0.03 eV on average and 0.16 at most with the holes twice as far apart, at the same coverage (21 holes, in PBEsol); by 0.03 eV on average and 0.10 at most with a thicker slab (9 holes, in PBEsol); by 0.01 eV on average and 0.08 at most with a finer k-mesh (15 holes, in PBEsol); by 0.03 eV on average and 0.13 at most with a cutoff of 600 eV and exact projectors (9 holes, in r²SCAN). Between our thin slabs of one compound, the distance of the substrate's own lines from each other varies by up to about 0.4 eV (0.7 in SrTiO₃). No shift of a surface species from a free molecule was checked against measurements, and such a one also has the error of the face's vacuum level. The lines are for this coverage, and include the field of the species in the other cells. In three PBEsol tests outside metals, a quarter of the coverage moved a line by 0.14 to 0.37 eV, or 14 to 27% of the species' change to the vacuum level. A line also depends on its structure: bonds 0.02 Å shorter moved one molecule's Hf 4f by 0.22 eV.", "substrate": {"about": "Its own lines are of a hole on one atom near the clean slab's middle, which is only 5 Å under its outermost atoms, moved by their initial-state shifts to the mean of that element's atoms there.", "doubt": "This polar slab has a field of its own, which tilted the inner levels by about 0.38 eV a bilayer in a PBEsol test of one ending. That lowers the top's lines against the substrate's own by roughly 0.55 eV, which isn't taken out, and can be most of a shift.", "binding_energy_eV": {"Al 2p3/2": {"r²SCAN": 80.04, "HSE06": 80.06, "PBEsol": 79.88}, "N 1s": {"r²SCAN": 403.33, "HSE06": 403.48, "PBEsol": 403.47}}, "standard_deviation_of_those_atoms'_levels_in_r²SCAN_eV": {"Al": 0.25, "N": 0.09}, "electronic_permittivity_in_the_slab's_middle_in_r²SCAN": 4.3, "change_of_the_vacuum_level_from_the_clean_face's_in_r²SCAN_eV": 0.07}, "lines": [{"line": "P 2p3/2", "atom": "P1", "which_is": "P in PH3, bonded to 3 H, and to Al of the surface", "atoms_like_it_with_itself": 1, "bond_lengths_ang": {"H": [1.4, 1.4, 1.4], "surface Al": [2.45]}, "height_over_the_clean_face's_outermost_heavy_atom_ang": 0.7, "binding_energy_eV": {"r²SCAN": 137.23, "HSE06": 137.29, "PBEsol": 137.15}, "shifts": [{"from": "free PH3's P bonded to 3 H", "eV": {"r²SCAN": 0.19, "HSE06": 0.25, "PBEsol": 0.11}, "initial-state_part_in_r²SCAN_eV": 1.83, "final-state_part_in_r²SCAN_eV": -1.64}], "in_r²SCAN": {"bader_charge_without_and_with_the_hole_e": [1.35, 0.07], "species'_gain_of_bader_electrons_with_the_hole": 0.2, "correction_for_the_hole's_images_already_included_eV": 3.43}}, {"line": "Al 2p3/2", "atom": "Al2", "which_is": "surface Al bonded to 3 N, and to P of the species", "atoms_like_it_with_itself": 1, "bond_lengths_ang": {"N": [1.89, 1.89, 1.91], "species P": [2.45]}, "height_over_the_clean_face's_outermost_heavy_atom_ang": -1.7, "binding_energy_eV": {"r²SCAN": 80.05, "HSE06": 80.07, "PBEsol": 79.9}, "shifts": [{"from": "the substrate's own line", "eV": {"r²SCAN": 0.01, "HSE06": 0.01, "PBEsol": 0.02}, "initial-state_part_in_r²SCAN_eV": -0.02, "final-state_part_in_r²SCAN_eV": 0.03}], "in_r²SCAN": {"bader_charge_without_and_with_the_hole_e": [2.36, 2.44], "correction_for_the_hole's_images_already_included_eV": 3.08}}, {"line": "F 1s", "atom": "F3", "which_is": "surface F bonded to Al", "atoms_like_it_with_itself": 4, "bond_lengths_ang": {"Al": [1.66]}, "height_over_the_clean_face's_outermost_heavy_atom_ang": -0.1, "binding_energy_eV": {"r²SCAN": 690.53, "HSE06": 690.48, "PBEsol": 690.49}, "in_r²SCAN": {"bader_charge_without_and_with_the_hole_e": [-0.86, -0.01], "range_of_the_like_atoms'_initial-state_shifts_from_this_one_eV": [-0.07, 0.51], "correction_for_the_hole's_images_already_included_eV": 3.2}}, {"line": "Al 2p3/2", "atom": "Al4", "which_is": "surface Al bonded to 3 N and F", "atoms_like_it_with_itself": 2, "bond_lengths_ang": {"N": [1.87, 1.87, 1.92], "F": [1.93]}, "height_over_the_clean_face's_outermost_heavy_atom_ang": -1.8, "binding_energy_eV": {"r²SCAN": 80.96, "HSE06": 81.0, "PBEsol": 80.74}, "shifts": [{"from": "the substrate's own line", "eV": {"r²SCAN": 0.91, "HSE06": 0.94, "PBEsol": 0.86}, "initial-state_part_in_r²SCAN_eV": 0.63, "final-state_part_in_r²SCAN_eV": 0.28}], "in_r²SCAN": {"bader_charge_without_and_with_the_hole_e": [2.42, 2.67], "range_of_the_like_atoms'_initial-state_shifts_from_this_one_eV": [0.0, 0.12], "correction_for_the_hole's_images_already_included_eV": 2.96}}], "agreement_of_the_functionals": {"shifts_whose_sign_they_agree_on": 2, "shifts_whose_sign_they_disagree_on": 0, "other_shifts_within_0.1_eV_of_zero_in_one_or_more": 1, "their_mean_span": "0.08 eV, or 21% of the shifts' mean size"}, "clean_face's_top_atoms'_binding_energies_in_r²SCAN_eV": ["F bonded to Al, 0.0 Å deep: 690.78", "Al bonded to 3 N and 2 F, 1.7 Å deep: 81.33", "F bonded to 2 Al, 0.5 Å deep: 692.13", "Al bonded to F and 3 N, 1.7 Å deep: 80.08", "Al bonded to F and 3 N, 1.8 Å deep: 80.69"], "structure": {"about": "In Å, with z along the outward normal. The atoms with lines are numbered, and the rest of the species and the slab's nearest atoms follow.", "cell_ang": [[10.752, 0.0, 0.0], [-5.376, 9.311, 0.0], [0.0, 0.0, 23.0]], "atoms": ["P1 0.00 0.00 0.00", "Al2 0.05 -0.16 -2.44", "F3 -0.10 -9.64 -0.82", "Al4 0.16 -6.21 -2.51", "H 1.12 -0.55 0.63", "H -0.06 1.30 0.52", "H -1.08 -0.67 0.59", "Al 0.06 -9.41 -2.46", "N 1.88 -6.42 -3.21", "N -0.86 -4.73 -3.04", "N -0.89 -1.67 -3.07", "N -0.81 1.40 -3.06", "N 1.88 -0.21 -2.98", "N -0.82 -7.79 -2.97", "F 1.19 -5.19 -1.25", "F -0.05 3.18 -0.79", "F -2.64 -1.69 -0.77", "F 0.41 -2.65 -0.86", "F 2.58 1.31 -0.73", "N -0.83 -10.92 -3.19", "Al 2.59 -4.84 -2.51", "F -2.65 1.53 -0.85", "N 1.83 -9.45 -3.08", "Al -0.87 -4.77 -4.93", "Al 0.06 -3.18 -2.43", "F 3.73 -2.90 -1.25", "Al 1.84 -6.37 -5.04", "Al 1.84 -0.15 -4.91", "N 0.02 -6.32 -5.57", "Al -0.87 -1.68 -4.95", "Al -0.84 1.41 -4.94"]}, "run_times": ["the ground state of a slab in VASP, in PBEsol and then r²SCAN and then HSE06, with its answer to a field (118 atoms): 627 s on 16 vCPUs (AMD EPYC).", "a core hole of a slab in VASP, in PBEsol and then r²SCAN and then HSE06, 4 runs (118 atoms): 323 to 493 s each on 16 vCPUs (AMD EPYC, Intel Xeon)."]}